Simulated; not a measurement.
{"formula": "SrAgAlF6", "space_group": "P-31c", "property": "effective masses", "method": {"name": "r²SCAN without spin–orbit coupling or phonons, as the bare bands' conductivity masses, averaged over each edge's carriers at 300 K", "program": "The DFT code and BoltzTraP2 26.3.1", "known_error": "We have no test on bands as narrow as its holes', whose masses depend strongly on the functional, and whose real carriers often hop as small polarons, while in our tests the electrons' masses of 12 semiconductors were 8% off HSE06's."}, "notes": ["A carrier's mass is the harmonic mean over directions.", "The distance to the next band is the least at one k-point, among the states within 0.1 eV of the edge.", "A density-of-states mass gives the effective density of states at 300 K, and can lie under the conductivity mass where a band isn't parabolic.", "Spin–orbit coupling splits a degenerate valence top, and can make the holes' density-of-states mass lighter.", "Values are capped at 50 mₑ. A heavier mass is only rough, and the interpolation's noise can make it far too light.", "The remaining notes are on the crystal's structure and ground state.", "r²SCAN puts Cu's and Ag's filled d levels too high, so such a compound's gap is typically 1 to 2 eV too narrow, and can close."], "structure": {"cell": {"a": 5.661, "c": 9.487}, "sites": [["Ag", "2c", "1/3", "2/3", 0.25], ["Sr", "2b", 0, 0, 0], ["Al", "2d", "2/3", "1/3", 0.25], ["F", "12i", 0.0791, 0.3972, 0.6395]], "relaxed_in": "r²SCAN", "starting_structure": "a calculated one from the Open Quantum Materials Database"}, "values": {"electron_mass_mₑ": 0.61, "electron_masses_by_direction_mₑ": {"in the ab plane": 0.58, "along c": 0.66}, "electron_density_of_states_mass_mₑ": 0.6, "effective_density_of_conduction_states_at_300_K_per_cm3": 1.2e+19, "conduction_bottom_at": "Γ", "distance_to_the_next_conduction_band_eV": 1.13, "hole_mass_mₑ": "over 50", "hole_masses_by_direction_mₑ": {"in the ab plane": 43, "along c": "over 50"}, "hole_density_of_states_mass_mₑ": 44, "effective_density_of_valence_states_at_300_K_per_cm3": 7.4e+21, "valence_top_at": "Γ", "distance_to_the_next_valence_band_eV": 0.0}, "ground_state": {"method": "r²SCAN", "program": "dft", "energy_above_hull_meV_per_atom": 45, "magnetic_order": "none"}, "notes_on_the_results": {"notes": ["Holes, whose edge lies at Γ: 43.0 mₑ in the ab plane and 770 along c, with a harmonic mean of 63. Their density-of-states mass, with all bands and valleys, is 44.5 mₑ. Two bands meet at the edge."]}, "run_times": {"this_property": ["r²SCAN single point with band energies, 3 runs (18 atoms, 48 k-points): from 12 s (bands at 1 k-point) to 21 s (bands at 40 k-points) on 4 vCPUs (AMD EPYC), summing to 48 s.", "r²SCAN single point with band energies, 3 runs (18 atoms, 48 k-points): from 6 s (bands at 49 k-points) to 24 s (bands at 320 k-points) on 16 vCPUs (AMD EPYC), summing to 43 s.", "BoltzTraP2, band interpolation and Boltzmann transport (18 atoms, 5 bands, 101 irreducible k-points): 5 s on 4 vCPUs (AMD EPYC).", "Together these used 15 vCPU-minutes."]}}